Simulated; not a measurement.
{"material": "Pnma AlO₂H(100) on Pnma GeSe(100)", "family": "junctions of semiconductors and insulators", "design": {"substrate": "GeSe", "film": "AlO2H", "fit": 1}, "method": "One abrupt interface between two stoichiometric slabs in vacuum, at 0 K, with the film strained to the substrate. Indices are on the axes of each space group's standard setting. Each crystal was relaxed beforehand in r²SCAN+rVV10 in VASP. The learned potential PET-MAD ranked its faces and endings, and with D3 chose the arrangement, and but for magnetic metals and some other magnets set the film's thinning and inner displacements and each slab's far face, which DFT holds as they are. r²SCAN+rVV10 in our DFT code (PAW, 480 eV, dipole correction) relaxed up to 6 Å on each side of the interface, and the same atoms of each slab alone, for up to three pairs of endings. The values are those of the pair with the highest work of separation less the cost of its two cuts, which is the potential's less what the bare slabs gain in DFT. Band edges are those of the unstrained bulk crystals in HSE06, plus any spin–orbit shift from r²SCAN in VASP, lined up by the atoms' potentials in each slab's middle, and followed to the interface along any field there.", "check_against_measurements": {"summary": "The valence offsets were compared with published measurements on 103 pairs, whatever face was measured, and the conduction offsets on 40, many of them derived from measured gaps. They were 0.91 and 0.93 eV off (root mean square). Half of the valence offsets were within 0.38 eV, but 19 missed by over 1 eV, and the worst by 3.9 eV. Sorted afterwards, those with a face that is said to be made neutral by a partly filled plane, or with a warning of a field, did no better than predicting no change, and those with a gap of over 6 eV were about 1.2 eV off. The work and the dipole are unchecked. About a fifth of the library was added after this comparison: most of its magnets, ordered alloys and semimetals, every crystal of over 24 atoms, and those with Pr, Nd or a noble gas.", "properties": {"valence offset": {"bar": "missed, with a mean error in a change of 0.92 eV, against a bar of 0.35 and 1.76 for predicting no change", "least_change_taken_as_resolved": "0.95 eV"}, "conduction offset": {"bar": "missed, with a mean error in a change of 0.70 eV, against a bar of 0.35 and 1.42 for predicting no change", "least_change_taken_as_resolved": "0.95 eV"}}}, "warnings": ["Nothing tests how far the two crystals would react in time, or whether this interface could be grown. Other faces, endings or oxygen contents can give very different values."], "caution": "Some of these results are doubtful; see the notes after them.", "substrate": {"formula": "GeSe", "space_group": "Pnma", "lattice_lengths_A": [10.904, 3.785, 4.571], "face": "(100)", "cells_in_the_ending": 1, "outer_planes_before_relaxing": "GeSe, GeSe at 2.6 Å", "on_the_relaxed_bare_face": "each element's outermost atom lies at a depth of 0.0 Å for Ge and 0.2 Å for Se", "hse06_gap_eV": 1.33, "r2scan_rvv10_gap_without_spin_orbit_coupling_eV": 1.04, "spin_orbit_coupling_included": true, "bare_ionisation_energy_eV": 4.93, "bare_electron_affinity_eV": 3.6}, "film": {"formula": "AlO2H", "space_group": "Pnma", "lattice_lengths_A": [9.377, 2.834, 4.359], "face": "(100)", "cells_in_the_ending": 1, "outer_planes_before_relaxing": "O, H at 0.3 Å, Al at 0.8 Å, O at 1.4 Å", "on_the_relaxed_bare_face": "each element's outermost atom lies at a depth of 0.0 Å for H, 0.3 Å for O and 1.4 Å for Al", "note": "The lattice lengths are the unstrained crystal's, and the bare levels the strained film's.", "hse06_gap_eV": 7.85, "r2scan_rvv10_gap_without_spin_orbit_coupling_eV": 6.74, "spin_orbit_coupling_included": false, "bare_ionisation_energy_eV": 7.85, "bare_electron_affinity_eV": -0.0}, "fit": "4 cells of AlO₂H(100) on 3 of GeSe(100), with [001] along [001], in 51.9 Å² and 188 atoms; the film is strained by +4.9% and +0.2% in the plane and −0.9% along its normal", "values": {"valence_offset_eV": -3.03, "conduction_offset_eV": 3.49, "work_of_separation_J_per_m2": 0.31, "shortest_distance_across_A": 2.81, "interface_dipole_eV": -0.12, "alignment": "straddling (type I), with the lower conduction edge in GeSe and the higher valence edge in GeSe"}, "standard_errors": {}, "definitions": {"valence_offset_eV": "The film's valence edge less the substrate's.", "conduction_offset_eV": "The film's conduction edge less the substrate's.", "work_of_separation_J_per_m2": "The energy to part the interface into two relaxed slabs, with the film still strained.", "shortest_distance_across_A": "The shortest distance between an atom of the substrate and one of the film.", "interface_dipole_eV": "How far joining raises the film's levels against the substrate's, from where a common vacuum level puts them."}, "search": ["the learned potential PET-MAD, with D3's dispersion, relaxed 32 placings, and has a work of separation of 0.31 J/m² for this one", "GeSe ends, before relaxing and in one cell of its face, in GeSe, GeSe at 2.6 Å", "AlO₂H ends, before relaxing and in one cell of its face, in O, H at 0.3 Å, Al at 0.8 Å, O at 1.4 Å"], "other_endings": [], "bonding": "shortest distance across 2.81 Å (H–Se, the film's atom first); contacts within 1.17 times their covalent radii and 0.7 Å of both atoms' shortest: none", "structure": {"cell_A": [[0.0, 4.571, 0.0], [-11.356, 0.0, 0.0], [0.0, 0.0, 60.48]], "symbols": "Ge Se Se Ge Ge Se Se Ge Ge Se Se Ge Ge Se Se Ge Ge Se Se Ge Ge Se Se Ge Ge Se Se Ge Ge Se Se Ge Ge Se Se Ge Ge Se Se Ge Ge Se Se Ge Ge Se Se Ge Ge Se Se Ge Ge Se Se Ge Ge Se Se Ge O H Al O O Al H O O H Al O O Al H O O H Al O O Al H O O H Al O O Al H O O H Al O O Al H O O H Al O O Al H O O H Al O O Al H O O H Al O O Al H O O H Al O O Al H O O H Al O O Al H O O H Al O O Al H O O H Al O O Al H O O H Al O O Al H O O H Al O O Al H O O H Al O O Al H O O H Al O O Al H O", "substrate_atoms": 60, "positions_from_the_learned_potential_A": [[-4.74, 2.82, 7.48], [-6.63, 4.54, 7.69], [-4.73, 2.26, 9.95], [-6.63, 0.55, 10.17], [-4.73, 4.04, 13.0], [-6.62, 2.34, 13.26], [-4.73, 0.05, 15.49], [-6.62, 1.75, 15.76], [-4.73, 2.82, 18.45], [-6.62, 4.52, 18.72], [-4.73, 2.23, 20.94], [-6.62, 0.53, 21.21], [-4.73, 4.04, 23.9], [-6.62, 2.34, 24.17], [-4.73, 0.05, 26.4], [-6.62, 1.75, 26.66], [-4.71, 2.83, 29.49], [-6.61, 4.55, 29.69], [-4.72, 2.24, 31.98], [-6.61, 0.52, 32.17], [-0.95, 2.82, 7.48], [-2.84, 4.54, 7.69], [-0.95, 2.26, 9.95], [-2.84, 0.55, 10.17], [-0.95, 4.04, 13.0], [-2.84, 2.34, 13.26], [-0.95, 0.05, 15.49], [-2.84, 1.75, 15.76], [-0.95, 2.82, 18.45], [-2.84, 4.52, 18.72], [-0.95, 2.23, 20.94], [-2.84, 0.53, 21.21], [-0.95, 4.04, 23.9], [-2.84, 2.34, 24.17], [-0.95, 0.05, 26.4], [-2.84, 1.75, 26.66], [-0.94, 2.84, 29.49], [-2.83, 4.55, 29.72], [-0.93, 2.24, 31.98], [-2.82, 0.53, 32.2], [-8.52, 2.82, 7.48], [-10.41, 4.54, 7.69], [-8.52, 2.26, 9.95], [-10.41, 0.55, 10.17], [-8.52, 4.04, 13.0], [-10.41, 2.34, 13.26], [-8.52, 0.05, 15.49], [-10.41, 1.75, 15.76], [-8.52, 2.82, 18.45], [-10.41, 4.52, 18.72], [-8.52, 2.23, 20.94], [-10.41, 0.53, 21.21], [-8.52, 4.04, 23.9], [-10.41, 2.34, 24.17], [-8.52, 0.05, 26.4], [-10.41, 1.75, 26.66], [-8.5, 2.84, 29.46], [-10.4, 4.55, 29.69], [-8.5, 2.25, 31.95], [-10.39, 0.52, 32.17], [-1.45, 0.54, 52.9], [-1.45, 4.15, 53.0], [-2.87, 1.28, 51.88], [-1.46, 2.43, 51.48], [-2.87, 0.11, 50.5], [-1.45, 3.58, 50.05], [-2.87, 1.55, 49.43], [-2.87, 2.5, 49.17], [-1.45, 4.23, 48.16], [-1.45, 0.61, 47.87], [-2.87, 3.14, 47.3], [-1.45, 2.04, 46.81], [-2.87, 4.34, 45.86], [-1.45, 0.86, 45.37], [-2.87, 2.89, 44.81], [-2.87, 1.94, 44.52], [-1.44, 0.21, 43.51], [-1.44, 3.83, 43.22], [-2.86, 1.29, 42.66], [-1.44, 2.38, 42.17], [-2.86, 0.1, 41.22], [-1.44, 3.57, 40.73], [-2.86, 1.54, 40.15], [-2.86, 2.49, 39.87], [-1.45, 4.22, 38.86], [-1.44, 0.6, 38.6], [-2.86, 3.15, 37.98], [-1.44, 2.06, 37.52], [-2.86, 4.31, 36.52], [-1.44, 0.88, 36.15], [-2.86, 2.62, 35.06], [-2.86, 1.65, 35.13], [-4.29, 0.54, 52.9], [-4.29, 4.15, 53.0], [-5.71, 1.28, 51.88], [-4.29, 2.43, 51.48], [-5.71, 0.11, 50.5], [-4.29, 3.58, 50.05], [-5.71, 1.55, 49.43], [-5.71, 2.5, 49.17], [-4.29, 4.23, 48.16], [-4.29, 0.61, 47.87], [-5.71, 3.14, 47.3], [-4.29, 2.04, 46.81], [-5.71, 4.34, 45.86], [-4.29, 0.86, 45.37], [-5.71, 2.89, 44.81], [-5.71, 1.94, 44.52], [-4.28, 0.21, 43.51], [-4.28, 3.83, 43.22], [-5.7, 1.29, 42.66], [-4.28, 2.38, 42.17], [-5.7, 0.1, 41.22], [-4.28, 3.57, 40.73], [-5.7, 1.54, 40.15], [-5.7, 2.49, 39.87], [-4.28, 4.22, 38.86], [-4.28, 0.6, 38.6], [-5.7, 3.15, 37.98], [-4.28, 2.06, 37.52], [-5.7, 4.32, 36.57], [-4.28, 0.88, 36.15], [-5.69, 2.45, 34.74], [-5.71, 1.56, 35.09], [-7.13, 0.54, 52.9], [-7.13, 4.15, 53.0], [-8.55, 1.28, 51.88], [-7.13, 2.43, 51.48], [-8.55, 0.11, 50.5], [-7.13, 3.58, 50.05], [-8.55, 1.55, 49.43], [-8.55, 2.5, 49.17], [-7.13, 4.23, 48.16], [-7.13, 0.61, 47.87], [-8.55, 3.14, 47.3], [-7.13, 2.04, 46.81], [-8.55, 4.34, 45.86], [-7.13, 0.86, 45.37], [-8.55, 2.89, 44.81], [-8.55, 1.94, 44.52], [-7.12, 0.21, 43.51], [-7.12, 3.83, 43.22], [-8.54, 1.29, 42.66], [-7.12, 2.38, 42.17], [-8.54, 0.1, 41.22], [-7.12, 3.57, 40.73], [-8.54, 1.54, 40.15], [-8.54, 2.49, 39.87], [-7.12, 4.22, 38.87], [-7.12, 0.6, 38.61], [-8.54, 3.14, 37.98], [-7.12, 2.06, 37.52], [-8.54, 4.32, 36.58], [-7.12, 0.87, 36.16], [-8.54, 2.43, 34.73], [-8.54, 1.54, 35.1], [-9.97, 0.54, 52.9], [-9.97, 4.15, 53.0], [-0.03, 1.28, 51.88], [-9.97, 2.43, 51.48], [-0.03, 0.11, 50.5], [-9.97, 3.58, 50.05], [-0.03, 1.55, 49.43], [-0.03, 2.5, 49.17], [-9.97, 4.23, 48.16], [-9.97, 0.61, 47.87], [-0.03, 3.14, 47.3], [-9.97, 2.04, 46.81], [-0.03, 4.34, 45.86], [-9.97, 0.86, 45.37], [-0.03, 2.89, 44.81], [-0.03, 1.94, 44.52], [-9.96, 0.21, 43.51], [-9.96, 3.83, 43.22], [-0.02, 1.29, 42.66], [-9.96, 2.38, 42.17], [-0.03, 0.1, 41.22], [-9.96, 3.57, 40.73], [-0.02, 1.54, 40.15], [-0.02, 2.49, 39.87], [-9.96, 4.22, 38.87], [-9.96, 0.6, 38.6], [-0.02, 3.15, 37.98], [-9.96, 2.06, 37.52], [-0.03, 4.32, 36.57], [-9.96, 0.87, 36.16], [-0.04, 2.44, 34.72], [-0.02, 1.55, 35.09]], "relaxed_positions_A": [[-4.74, 2.82, 7.48], [-6.63, 4.54, 7.69], [-4.73, 2.26, 9.95], [-6.63, 0.55, 10.17], [-4.73, 4.04, 13.0], [-6.62, 2.34, 13.26], [-4.73, 0.05, 15.49], [-6.62, 1.75, 15.76], [-4.73, 2.82, 18.45], [-6.62, 4.52, 18.72], [-4.73, 2.23, 20.94], [-6.62, 0.53, 21.21], [-4.73, 4.04, 23.9], [-6.62, 2.34, 24.17], [-4.73, 0.05, 26.4], [-6.62, 1.75, 26.66], [-4.71, 2.82, 29.46], [-6.6, 4.54, 29.68], [-4.72, 2.24, 31.95], [-6.62, 0.52, 32.16], [-0.95, 2.82, 7.48], [-2.84, 4.54, 7.69], [-0.95, 2.26, 9.95], [-2.84, 0.55, 10.17], [-0.95, 4.04, 13.0], [-2.84, 2.34, 13.26], [-0.95, 0.05, 15.49], [-2.84, 1.75, 15.76], [-0.95, 2.82, 18.45], [-2.84, 4.52, 18.72], [-0.95, 2.23, 20.94], [-2.84, 0.53, 21.21], [-0.95, 4.04, 23.9], [-2.84, 2.34, 24.17], [-0.95, 0.05, 26.4], [-2.84, 1.75, 26.66], [-0.94, 2.82, 29.46], [-2.83, 4.54, 29.69], [-0.93, 2.23, 31.95], [-2.83, 0.53, 32.18], [-8.52, 2.82, 7.48], [-10.41, 4.54, 7.69], [-8.52, 2.26, 9.95], [-10.41, 0.55, 10.17], [-8.52, 4.04, 13.0], [-10.41, 2.34, 13.26], [-8.52, 0.05, 15.49], [-10.41, 1.75, 15.76], [-8.52, 2.82, 18.45], [-10.41, 4.52, 18.72], [-8.52, 2.23, 20.94], [-10.41, 0.53, 21.21], [-8.52, 4.04, 23.9], [-10.41, 2.34, 24.17], [-8.52, 0.05, 26.4], [-10.41, 1.75, 26.66], [-8.5, 2.84, 29.44], [-10.41, 4.54, 29.68], [-8.5, 2.24, 31.92], [-10.39, 0.53, 32.16], [-1.45, 0.53, 52.88], [-1.45, 4.14, 52.99], [-2.87, 1.27, 51.87], [-1.45, 2.42, 51.47], [-2.87, 0.1, 50.48], [-1.45, 3.57, 50.03], [-2.87, 1.55, 49.42], [-2.87, 2.49, 49.16], [-1.45, 4.23, 48.15], [-1.45, 0.6, 47.86], [-2.87, 3.14, 47.29], [-1.45, 2.04, 46.8], [-2.87, 4.33, 45.85], [-1.45, 0.85, 45.36], [-2.87, 2.88, 44.8], [-2.87, 1.94, 44.51], [-1.44, 0.2, 43.5], [-1.44, 3.82, 43.21], [-2.86, 1.29, 42.65], [-1.44, 2.38, 42.16], [-2.86, 0.09, 41.21], [-1.44, 3.57, 40.72], [-2.86, 1.54, 40.14], [-2.86, 2.48, 39.86], [-1.45, 4.22, 38.85], [-1.44, 0.6, 38.6], [-2.86, 3.15, 37.97], [-1.45, 2.06, 37.51], [-2.87, 4.31, 36.53], [-1.44, 0.87, 36.14], [-2.86, 2.59, 35.0], [-2.86, 1.63, 35.11], [-4.29, 0.53, 52.88], [-4.29, 4.14, 52.99], [-5.71, 1.27, 51.87], [-4.29, 2.42, 51.47], [-5.71, 0.1, 50.48], [-4.29, 3.57, 50.03], [-5.71, 1.55, 49.42], [-5.71, 2.49, 49.16], [-4.29, 4.23, 48.15], [-4.29, 0.6, 47.86], [-5.71, 3.14, 47.29], [-4.29, 2.04, 46.8], [-5.71, 4.33, 45.85], [-4.29, 0.85, 45.36], [-5.71, 2.88, 44.8], [-5.71, 1.94, 44.51], [-4.28, 0.2, 43.5], [-4.28, 3.82, 43.21], [-5.7, 1.29, 42.65], [-4.28, 2.38, 42.16], [-5.7, 0.09, 41.21], [-4.28, 3.57, 40.72], [-5.7, 1.54, 40.14], [-5.7, 2.48, 39.86], [-4.28, 4.22, 38.85], [-4.28, 0.6, 38.6], [-5.7, 3.14, 37.97], [-4.28, 2.06, 37.51], [-5.7, 4.32, 36.56], [-4.29, 0.88, 36.13], [-5.69, 2.47, 34.77], [-5.71, 1.56, 35.09], [-7.13, 0.53, 52.88], [-7.13, 4.14, 52.99], [-8.55, 1.27, 51.87], [-7.13, 2.42, 51.47], [-8.55, 0.1, 50.48], [-7.13, 3.57, 50.03], [-8.55, 1.55, 49.42], [-8.55, 2.49, 49.16], [-7.13, 4.23, 48.15], [-7.13, 0.6, 47.86], [-8.55, 3.14, 47.29], [-7.13, 2.04, 46.8], [-8.55, 4.33, 45.85], [-7.13, 0.85, 45.36], [-8.55, 2.88, 44.8], [-8.55, 1.94, 44.51], [-7.12, 0.2, 43.5], [-7.12, 3.82, 43.21], [-8.54, 1.29, 42.65], [-7.12, 2.38, 42.16], [-8.54, 0.09, 41.21], [-7.12, 3.57, 40.72], [-8.54, 1.54, 40.14], [-8.54, 2.48, 39.86], [-7.12, 4.22, 38.86], [-7.12, 0.59, 38.6], [-8.54, 3.14, 37.97], [-7.12, 2.06, 37.51], [-8.54, 4.32, 36.57], [-7.12, 0.87, 36.14], [-8.54, 2.44, 34.73], [-8.54, 1.55, 35.09], [-9.97, 0.53, 52.88], [-9.97, 4.14, 52.99], [-0.03, 1.27, 51.87], [-9.97, 2.42, 51.47], [-0.03, 0.1, 50.48], [-9.97, 3.57, 50.03], [-0.03, 1.55, 49.42], [-0.03, 2.49, 49.16], [-9.97, 4.23, 48.15], [-9.97, 0.6, 47.86], [-0.03, 3.14, 47.29], [-9.97, 2.04, 46.8], [-0.03, 4.33, 45.85], [-9.97, 0.85, 45.36], [-0.03, 2.88, 44.8], [-0.03, 1.94, 44.51], [-9.96, 0.2, 43.5], [-9.96, 3.82, 43.21], [-0.02, 1.29, 42.65], [-9.96, 2.38, 42.16], [-0.02, 0.09, 41.21], [-9.96, 3.57, 40.72], [-0.02, 1.54, 40.14], [-0.02, 2.48, 39.86], [-9.96, 4.22, 38.86], [-9.96, 0.6, 38.61], [-0.02, 3.14, 37.97], [-9.96, 2.06, 37.51], [-0.03, 4.32, 36.56], [-9.96, 0.86, 36.14], [-0.04, 2.46, 34.75], [-0.02, 1.56, 35.08]], "largest_force_eV_per_A": 0.053}, "notes_on_the_results": {"warnings": ["The calculated cell of GeSe differs in shape from its measured one by over 5%, so the fit and the strains may not be the real crystal's."]}, "run_times": ["structure search with the learned potential PET-MAD and D3 (188 atoms): 678 s on 16 vCPUs (AMD EPYC).", "r²SCAN+rVV10 potentials and edges of a bulk crystal in our DFT code, 2 runs (8 to 16 atoms): 7 to 8 s each on 16 vCPUs (AMD EPYC).", "HSE06 band edges of a bulk crystal in our DFT code, 2 runs (8 to 16 atoms): 5 to 10 s each on 16 vCPUs (AMD EPYC).", "r²SCAN+rVV10 relaxation of a slab in our DFT code, 3 runs (60 to 188 atoms): 63 to 479 s each on 16 vCPUs (AMD EPYC, Intel Xeon).", "r²SCAN+rVV10 single point of a slab in our DFT code, 3 runs (60 to 188 atoms): 58 to 294 s each on 16 vCPUs (AMD EPYC, Intel Xeon)."]}